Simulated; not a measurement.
{"formula": "Cu2In2O5", "space_group": "Pna2_1", "property": "band gap and magnetic moments under pressure", "method": {"name": "r²SCAN, from cells of slightly less and more volume with the shape and atoms relaxed, at 0 K", "program": "dft", "known_error": "In our tests of r²SCAN on nine mostly stiff crystals without moments, the gap's dE/d ln V was on average 1.0 eV from the measured one and its dE/dP 7 meV per GPa, though a soft crystal's error per GPa can be many times that, and those tests say nothing of a magnet's slopes."}, "notes": ["The remaining notes are on the crystal's structure and ground state.", "r²SCAN can choose the wrong magnetic order, or give one to a crystal that really has none."], "caution": "The crystal's structure or ground state is in some doubt; see the notes after the results.", "values": {"gap_slope_with_pressure_meV_per_GPa": 24.3, "gap_slope_with_log_volume_eV": -3.48, "least_direct_gap_slope_with_log_volume_eV": -3.41, "log_moment_slope_with_log_volume": 0.08, "hydrostatic_bulk_modulus_GPa": 144}, "structure": {"cell": {"a": 10.577, "b": 3.296, "c": 12.3}, "sites": [["Cu", "4a", 0.0095, 0.1627, 0], ["Cu", "4a", 0.24, 0.3471, 0.1062], ["In", "4a", 0.0384, 0.291, 0.7181], ["In", "4a", 0.2116, 0.2888, 0.3885], ["O", "4a", 0.071, 0.2112, 0.1503], ["O", "4a", 0.0775, 0.7758, 0.3594], ["O", "4a", 0.1244, 0.1897, 0.5528], ["O", "4a", 0.1724, 0.7915, 0.7467], ["O", "4a", 0.1787, 0.2955, 0.9557]], "relaxed_in": "r²SCAN", "starting_structure": "a measured one from the Crystallography Open Database"}, "ground_state": {"method": "r²SCAN", "program": "dft", "energy_above_hull_meV_per_atom": 25, "band_gap_eV": 1.06, "magnetic_order": "antiferromagnetic"}, "notes_on_the_results": {"notes": ["With 2% less and more volume (steps of 0.02 in ln V), and the shape and atoms relaxed, in the same magnetic order, the pressure changes by +2.96 and −2.79 GPa, which is a bulk modulus of 144 GPa. Each 1% of volume changes a by 0.30%, b by 0.46% and c by 0.24%.", "The r²SCAN gap changes by +67 meV when squeezed and by −72 meV when stretched, so dE/d ln V is −3.48 eV and dE/dP is 24.3 meV per GPa.", "The least direct gap changes by +65 meV when squeezed and by −72 meV when stretched, so its dE/d ln V is −3.41 eV and its dE/dP is 23.8 meV per GPa.", "The integral of the spin density's size, which is 0.24 μB per atom, changes by −0.15% when squeezed and by +0.15% when stretched, so d ln m/d ln V is 0.08.", "The remaining notes are on the crystal's structure and ground state.", "Without a U, the gap in r²SCAN of a compound with moments on an open d shell can be several times too narrow."]}, "run_times": {"this_property": ["r²SCAN relaxation in a fixed cell, 6 runs (36 atoms, 108 k-points, spin-polarised): from 2.2 min (2 steps) to 4.1 min (4 steps) on 16 vCPUs (AMD EPYC), summing to 19 min.", "r²SCAN single point with band energies, 3 runs (36 atoms, 108 k-points, bands at 43 k-points, spin-polarised): 1.7 to 1.9 min each on 16 vCPUs (AMD EPYC), summing to 5.4 min.", "Together these used 6.5 vCPU-hours."]}}